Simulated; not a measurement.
{"formula": "CaY2ZrO6", "space_group": "R3", "property": "electronic permittivity and Born charges", "method": {"name": "HSE06 perturbation theory, with the ions held, on the structure from r²SCAN", "program": "dft", "known_error": "In our tests of HSE06 on 19 crystals without moments, the electronic permittivity was typically 2% from the measured one, and at worst 35% too low."}, "notes": ["The indices and the reflectance, at normal incidence, hold well below the gap and above the vibrations, and the polarisability is by Clausius and Mossotti's relation. A single permittivity is a mean over directions, and the single index and the reflectance follow from the mean electronic permittivity. The principal indices are listed lowest first, and the birefringence is their spread.", "Tensors have x along a and y in the plane of a and b, and a Born tensor is that of the atom at its site's listed position, with a row for each direction of the field. An element's sites are numbered in the structure's order.", "The structure's stability wasn't tested in HSE06.", "The remaining notes are on the crystal's structure and ground state.", "The gap in r²SCAN is typically 20 to 30% too narrow, by our tests."], "values": {"electronic_permittivity": 3.66, "refractive_index": 1.91, "principal_refractive_indices": [1.881, 1.93, 1.93], "birefringence": 0.049, "reflectance_below_the_gap": 0.098, "electronic_polarisability_Å3_per_formula_unit": 15.8, "electronic_permittivity_tensor": [[3.73, 0, 0], [0, 3.73, 0], [0, 0, 3.54]], "born_charges_e": [{"site": "Ca", "mean": 2.49, "tensor": [[2.54, 0.13, 0], [-0.13, 2.54, 0], [0, 0, 2.39]]}, {"site": "Y1", "mean": 3.67, "tensor": [[4.02, -0.15, 0], [0.15, 4.02, 0], [0, 0, 2.98]]}, {"site": "Y2", "mean": 3.83, "tensor": [[3.71, -0.09, 0], [0.09, 3.71, 0], [0, 0, 4.08]]}, {"site": "Zr", "mean": 4.79, "tensor": [[4.95, 0.14, 0], [-0.14, 4.95, 0], [0, 0, 4.47]]}, {"site": "O1", "mean": -2.48, "tensor": [[-2.98, -0.08, 0.65], [-0.08, -2.25, -0.37], [0.8, -0.43, -2.2]]}, {"site": "O2", "mean": -2.45, "tensor": [[-2.86, 0.3, 0.13], [0.32, -2.06, 0.35], [0.1, 0.37, -2.44]]}]}, "structure": {"cell": {"a": 5.707, "c": 14.949}, "sites": [["Ca", "3a", 0, 0, 0], ["Y", "3a", 0, 0, 0.2188], ["Y", "3a", 0, 0, 0.7207], ["Zr", "3a", 0, 0, 0.5086], ["O", "9b", 0.01, 0.3697, 0.7807], ["O", "9b", 0.0586, 0.6748, 0.2741]], "relaxed_in": "r²SCAN", "starting_structure": "a calculated one from the Alexandria database"}, "ground_state": {"method": "r²SCAN", "program": "dft", "energy_above_hull_meV_per_atom": 43, "magnetic_order": "none"}, "run_times": {"this_property": ["HSE06 single point (10 atoms, 16 k-points): 6 s on 16 vCPUs (Intel Xeon).", "HSE06 DFPT permittivity and Born charges with their ground state (10 atoms, 16 k-points, further k-points of its own for the field's response): 19 s on 16 vCPUs (Intel Xeon).", "Together these used 6.7 vCPU-minutes."]}}